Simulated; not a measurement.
{"formula": "ZnInAlS4", "space_group": "I-4", "property": "dielectric response", "method": {"name": "r²SCAN perturbation theory, at 0 K", "program": "dft", "known_error": "In our tests against measurements, in r²SCAN, electronic permittivities of main-group and closed-shell compounds were typically 4% too high (65 crystals), and static ones under 20 were 4% off (85, mostly measured at room temperature)."}, "notes": ["The indices and the reflectance, at normal incidence, hold well below the gap and above the vibrations, and the polarisability is by Clausius and Mossotti's relation. A single permittivity is a mean over directions, and the single index and the reflectance follow from the mean electronic permittivity. The principal indices are listed lowest first, and the birefringence is their spread.", "Tensors have x along a and y in the plane of a and b, and a Born tensor is that of the atom at its site's listed position, with a row for each direction of the field.", "The listed frequencies are harmonic, at Γ and transverse, with each degenerate set given once. Stability away from Γ wasn't calculated.", "The static permittivity is for a cell that keeps its shape, so it leaves out any part from a piezoelectric strain.", "The remaining notes are on the crystal's structure and ground state.", "The gap in r²SCAN is typically 20 to 30% too narrow, by our tests."], "caution": "Some of these results are doubtful; see the notes after them.", "values": {"static_permittivity": 8.39, "electronic_permittivity": 5.12, "ionic_permittivity": 3.27, "refractive_index": 2.26, "principal_refractive_indices": [2.243, 2.273, 2.273], "birefringence": 0.03, "reflectance_below_the_gap": 0.15, "electronic_polarisability_Å3_per_formula_unit": 21.7, "static_permittivity_tensor": [[8.51, 0, 0], [0, 8.51, 0], [0, 0, 8.14]], "electronic_permittivity_tensor": [[5.17, 0, 0], [0, 5.17, 0], [0, 0, 5.03]], "born_charges_e": [{"site": "Zn", "mean": 2.0, "tensor": [[1.77, -0.12, 0], [0.12, 1.77, 0], [0, 0, 2.45]]}, {"site": "In", "mean": 2.83, "tensor": [[3.04, 0.31, 0], [-0.31, 3.04, 0], [0, 0, 2.42]]}, {"site": "Al", "mean": 2.54, "tensor": [[2.75, -0.42, 0], [0.42, 2.75, 0], [0, 0, 2.11]]}, {"site": "S", "mean": -1.84, "tensor": [[-1.92, 0.57, 0.47], [0.45, -1.86, 0.24], [0.3, 0.26, -1.74]]}], "infrared_active_frequencies_cm-1": [93, 112, 139, 161, 263, 282, 310, 330, 411, 458], "permittivity_that_each_adds": [0.46, 0.02, 0.57, 0.21, 0.62, 0.08, 0.29, 0.19, 0.65, 0.17], "other_optical_frequencies_cm-1": [212, 322, 348], "highest_polar_longitudinal_frequency_cm-1": 485}, "structure": {"cell": {"a": 5.389, "c": 10.817}, "sites": [["Zn", "2a", 0, 0, 0], ["In", "2c", 0, 0.5, 0.25], ["Al", "2d", 0, 0.5, 0.75], ["S", "8g", 0.2275, 0.2624, 0.6196]], "relaxed_in": "r²SCAN", "starting_structure": "a calculated one from the Alexandria database"}, "ground_state": {"method": "r²SCAN", "program": "dft", "energy_above_hull_meV_per_atom": 9, "magnetic_order": "none"}, "notes_on_the_results": {"notes": ["The k-mesh may be coarse for the vibrations. It wasn't refined further, since a small error in their forces would change the static permittivity by under 4%.", "Of the 3.27 that the ions add to the mean permittivity, 0.65 comes from the vibration at 411 cm⁻¹ (kinetic energy 60% Al and 40% S), 0.62 from that at 263 cm⁻¹ (58% S, 20% Zn and 14% In) and 0.57 from that at 139 cm⁻¹ (53% Zn and 42% S). The lowest vibration that adds 0.1 or more is at 93 cm⁻¹ (39% In, 35% Zn and 27% S), and adds 0.46. The polar vibrations' mean frequency, weighted by what each adds and taken over inverse squares, is 171 cm⁻¹.", "The lowest optical vibration's kinetic energy is 39% In, 35% Zn and 27% S, and the highest one's 63% Al and 37% S."]}, "run_times": {"this_property": ["r²SCAN DFPT Γ-point phonons, permittivity and Born charges with their ground state (7 atoms, 5×5×5 k-mesh, further k-points of its own for the field's response): 27 s on 16 vCPUs (Intel Xeon)."]}}